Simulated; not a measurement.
{"formula": "CsGaHP3O10", "space_group": "P2/c", "property": "orbital make-up of the electronic states", "method": {"name": "r²SCAN, with Löwdin's projections of the states", "program": "our DFT code", "known_error": "In our tests on 61 crystals, our DFT code and VASP agreed within 0.05 eV on a centre and 1 point on a share nine times in ten, but another choice of orbitals often changes a share by 10 to 60% of itself, and typically moves a centre by 0.1 eV, or by 0.3 for an early metal's d and 0.7 for a metal's p."}, "notes": ["Our DFT code projects the states on free atoms' orbitals, made orthogonal by Löwdin's method, and our own script averages over energy, so counts and shares are approximate.", "A shell's centre is the mean energy of the middle 80% of its filled states, over all its element's atoms, and its marks are the means around their 10% and 90% points. Its count includes its share of the bonds, so a formally empty shell has one too.", "What a shell has below the lowest energy that is counted, as in the 2s bands of N, O and F, is left out, so its count can be short.", "Energies are from the valence-band top, and states are counted down to −12 eV, or −17 for Cs 5p and Ga 4s. A shell may have gaps between its marks, so its centre is a mean and needn't be a level. Weight in a distant band can pull a mark far out, and the centre too.", "The shares of the highest filled and the lowest empty state are means over any states that are degenerate with them. Those within 0.3 eV can differ, since a flatter band nearby can outweigh that state.", "The empty d shell of Cs isn't projected on, so the other atoms' shares take in part of that weight.", "These states are calculated without spin–orbit coupling, which would split Cs 5p.", "The remaining notes are on the crystal's structure and ground state.", "The gap in r²SCAN is typically 20 to 30% too narrow, by our tests."], "caution": "Some of these results are doubtful; see the notes after them.", "structure": {"cell": {"a": 8.82, "b": 4.989, "c": 11.838, "beta": 117.06}, "sites": [["Cs", "2e", 0, 0.4893, 0.25], ["Ga", "2b", 0.5, 0.5, 0], ["H", "2a", 0, 0, 0], ["P", "2f", 0.5, 0.2609, 0.25], ["P", "4g", 0.2771, 0.0003, 0.0058], ["O", "4g", 0.0868, 0.0569, 0.9506], ["O", "4g", 0.3081, 0.2948, 0.496], ["O", "4g", 0.3552, 0.185, 0.9455], ["O", "4g", 0.3563, 0.0659, 0.1559], ["O", "4g", 0.4226, 0.4146, 0.3195]], "relaxed_in": "r²SCAN", "starting_structure": "a measured one from the Crystallography Open Database"}, "values": {"filled_shells": {"Cs 5p": {"electrons_per_atom": 6.0, "centre_eV": -5.48, "lower_mark_eV": -5.7, "upper_mark_eV": -4.4}, "Ga 4s": {"electrons_per_atom": 0.5, "centre_eV": -7.37, "lower_mark_eV": -9.1, "upper_mark_eV": -3.8}, "Ga 4p": {"electrons_per_atom": 0.8, "centre_eV": -5.23, "lower_mark_eV": -7.1, "upper_mark_eV": -2.3}, "H 1s": {"electrons_per_atom": 0.4, "centre_eV": -7.74, "lower_mark_eV": -9.3, "upper_mark_eV": -4.7}, "P 3p": {"electrons_per_atom": 1.1, "centre_eV": -5.44, "lower_mark_eV": -9.4, "upper_mark_eV": -2.1}, "O 2p": {"electrons_per_atom": 5.0, "centre_eV": -2.79, "lower_mark_eV": -7.1, "upper_mark_eV": -0.5}}, "shares_within_0.3_eV_of_the_valence_band_top_percent": {"O 2p": 98, "the rest": 2}, "shares_within_0.3_eV_of_the_conduction_band_bottom_percent": {"Ga 4s": 14, "O 2p": 5, "H 1s": 1, "P 3p": 1, "Ga 4p": 1, "the rest": 79}, "shares_of_the_highest_filled_state_percent": {"O 2p": 98, "the rest": 2}, "shares_of_the_lowest_empty_state_percent": {"Ga 4s": 14, "O 2p": 3, "H 1s": 1, "the rest": 82}}, "ground_state": {"method": "r²SCAN", "program": "our DFT code", "energy_above_hull_meV_per_atom": 0, "magnetic_order": "none"}, "notes_on_the_results": {"notes": ["The highest energy at which Cs 5p holds most of the states is −5.34 eV, with no empty range between that and the next filled states.", "The rest of the states lies in shells that aren't named, such as most elements' outer s, or in no orbital, as between the atoms. At the conduction-band bottom it is so large that the named shells are a poor description. Most metals' empty p shells aren't projected on, so their neighbours' counts and shares take in part of that weight."]}, "run_times": {"this_property": ["Our DFT code, r²SCAN single point with density of states (32 atoms, 45 k-points, 462-point k-mesh for the density of states): 57 s on 16 vCPUs (AMD EPYC)."]}}